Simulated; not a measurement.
{"subject": "Diffusion of N along the Σ5 (210)[001] symmetric tilt boundary of Al (fcc)", "series": ["Solutes and the host's own atoms diffusing along the Σ5 (210)[001] symmetric tilt boundary of Al (fcc), in which the moving element changes", "Diffusion of N along grain boundaries of Al (fcc), in which the boundary changes", "Diffusion of N along the Σ5 (210)[001] symmetric tilt boundary of metals, in which the host changes"], "method": "Plane-wave PAW r²SCAN, at a cutoff of 510 eV, with no spin–orbit coupling, zero-point energy, tunnelling or entropy. The periodic cell has 160 sites and one defect, 8.9 Å from its images. Its size is fixed, as are the atoms at its second boundary, 14.8 Å away. The perfect crystal's cell has 108 sites, and meshes that are about as dense. A learned potential proposed the defect's forms and the hops between them, some of several atoms at once, within about 4.5 Å of the boundary. An optimiser of ours then relaxed on r²SCAN's forces the forms that might be lowest, and the forms and saddles of the lowest routes, aiming at 0.03 eV/Å, on 4 k-points and with a Gaussian smearing of 0.25 eV. Those runs had no spin. For some lesser hop it found only a path that stays under the route's top, and no saddle. Hops in which atoms pass from site to site in a ring round the cell were left out. Each relaxed hop was traced from end to end, in steps that move no atom by more than about 1 Å, so a short one may have no points but its ends and its top. No frequencies were calculated. Each energy is a single point on 21 k-points, with a search for lower electronic states, extrapolated from a smearing of 0.15 eV. There the program solves a few k-points and interpolates to the rest, and the search's trials take a coarser mesh. The other methods are such single points on r²SCAN's deciding structures, on 21 k-points, scaled to their own volume of Al: PBEsol (480 eV, lengths × 1.0048) and RPBE (480 eV, lengths × 1.0177). Lengths, charges and moments are r²SCAN's. A route is a chain of hops that carries N on without end, at least partly along the named direction, and its migration barrier is its highest point over that defect's lowest form. Each activation energy counts from the lowest state in its own cell, so where the boundary binds the mover it can have a higher one than the crystal and still carry more. An activation energy adds the cost of forming that defect from the lowest state of N in the same cell, with the host's atoms taken from or given to the perfect crystal. N was made to travel only as an interstitial.", "known_errors": "In random cases without a gap, a second search, twice as hard and on another potential, changed the easiest direction's value by 0.03 eV on average (2% of the mean value), and by over 0.1 eV in 4 of 32, and the other direction's by 0.02 eV on average (1% of the mean value), and by over 0.1 eV in 3 of 32. In tests, mostly of metals' grain boundaries, a new search in a cell of about twice the area changed the easiest direction's value by 0.15 eV on average (8% of the mean value), and by over 0.1 eV in 7 of 12, and the other direction's by 0.13 eV on average (6% of the mean value), and by over 0.1 eV in 3 of 11. One ordered boundary or interface at 0 K isn't a real one, which is more disordered and has many routes.", "lab_check": "This sort missed its lab check, of activation energies in metals. Differences between guests in one metal were off by 0.41 eV, or 148% of their measured size. Differences between metals' self-diffusion were off by 0.50 eV, or 54% of their measured size. Most guests' measurements are of the triple product, which includes segregation, and were compared with the route's top over the guest in the perfect crystal. The median of three of our higher-energy boundaries stood for a polycrystal. Each was taken in its easiest direction, though a real polycrystal needs the harder ones too.", "clean_boundary": {"method": "r²SCAN", "crystal": "fcc", "sigma": 5, "disorientation_deg": 36.87, "energy_J_m2": 0.65, "excess_volume_A": 0.49, "work_of_separation_J_m2": 1.67, "roomiest_hole_radius_A": 2.34, "roomiest_hole_radius_in_the_bulk_A": 2.0, "repeat_in_coincidence_cells": 1, "found_by": "A search of 1,592 trials on interatomic potentials, ranked by the learned PET-MAD, varied the grains' slide, the boundary's number of atoms and its repeat, at the crystal's composition. r²SCAN relaxed the lowest candidates, and this is the lowest of those that ended soundly, or the simplest that ties with it."}, "in_the_perfect_crystal": [{"defect": "N on a site", "searched": {"PET-MAD": {"starts": 5, "forms": 2}, "r²SCAN": {"forms": 2}}, "forms": [{"form": "A", "N": {"neighbours_A": {"Al": [1.84, 1.84, 1.93, 2.05]}, "next_atom_beyond_those_A": 2.72, "Voronoi_volume_A3": 10.4, "from_the_nearest_Al_site_A": 1.56}, "over_the_lowest_form_eV": {"r²SCAN": 0.0}}, {"form": "B", "N": {"neighbours_A": {"Al": [1.81, 1.81, 1.81]}, "next_atom_beyond_those_A": 3.3, "Voronoi_volume_A3": 14.0, "from_the_nearest_Al_site_A": 1.68}, "over_the_lowest_form_eV": {"r²SCAN": 0.06}}]}, {"defect": "N as an interstitial", "searched": {"PET-MAD": {"starts": 27, "forms": 3, "paths": 33}, "r²SCAN": {"forms": 2, "paths": 7, "further_tops_looked_at": 5}}, "forms": [{"form": "A", "N": {"neighbours_A": {"Al": [1.85, 1.85, 1.85, 1.85]}, "next_atom_beyond_those_A": 3.35, "Voronoi_volume_A3": 10.0}, "over_the_lowest_form_eV": {"r²SCAN": 0.0}}], "lowest_form_over_the_lowest_state_of_N_here_eV": {"r²SCAN": 0.0, "PBEsol": 0.0, "RPBE": 0.0}, "main_hops": [{"hop": 1, "between_forms": ["A", "A"], "atoms_that_move_A": [["N", 2.82]], "N_at_the_top": {"neighbours_A": {"Al": [1.83, 1.83, 1.91, 2.2]}, "next_atom_beyond_those_A": 2.67, "Voronoi_volume_A3": 9.7}, "top_over_its_two_ends_eV": {"r²SCAN": [1.06, 1.06]}, "top_over_the_lowest_form_eV": {"r²SCAN": 1.06}}], "lowest_route_in_any_direction": {"hops_in_a_repeat": 1, "repeat_A": 2.83, "highest_hop": 1, "migration_barrier_eV": {"r²SCAN": 1.06, "PBEsol": 0.9, "RPBE": 0.91}}}], "at_the_boundary": [{"defect": "N on a site", "searched": {"PET-MAD": {"starts": 21, "forms": 6}, "r²SCAN": {"forms": 4}}, "forms": [{"form": "A", "N": {"height_A": 1.13, "neighbours_A": {"Al": [1.87, 1.88, 1.89, 1.92]}, "next_atom_beyond_those_A": 3.34, "Voronoi_volume_A3": 11.1, "from_the_nearest_Al_site_A": 1.61}, "over_the_lowest_form_eV": {"r²SCAN": 0.0}}], "lowest_form_over_the_lowest_state_of_N_here_eV": {"r²SCAN": 0.22, "PBEsol": 0.24, "RPBE": 0.21}}, {"defect": "N as an interstitial", "searched": {"PET-MAD": {"starts": 61, "forms": 28, "paths": 807}, "r²SCAN": {"forms": 23, "paths": 25, "further_tops_looked_at": 94}}, "forms": [{"form": "A", "N": {"height_A": 1.34, "neighbours_A": {"Al": [1.86, 1.87, 1.88, 1.9]}, "next_atom_beyond_those_A": 3.3, "Voronoi_volume_A3": 10.8}, "over_the_lowest_form_eV": {"r²SCAN": 0.0}}, {"form": "B", "N": {"height_A": 2.34, "neighbours_A": {"Al": [1.84, 1.84, 1.86, 1.89]}, "next_atom_beyond_those_A": 3.34, "Voronoi_volume_A3": 10.4}, "over_the_lowest_form_eV": {"r²SCAN": 0.14}}, {"form": "C", "N": {"height_A": 3.29, "neighbours_A": {"Al": [1.85, 1.86, 1.86, 1.87]}, "next_atom_beyond_those_A": 3.28, "Voronoi_volume_A3": 10.1}, "over_the_lowest_form_eV": {"r²SCAN": 0.29}}, {"form": "D", "N": {"height_A": 0.43, "neighbours_A": {"Al": [1.86, 1.89, 1.93, 1.95]}, "next_atom_beyond_those_A": 3.06, "Voronoi_volume_A3": 11.1}, "over_the_lowest_form_eV": {"r²SCAN": 0.5}}, {"form": "E", "N": {"height_A": 1.38, "neighbours_A": {"Al": [1.9, 2.0, 2.04, 2.06, 2.1]}, "next_atom_beyond_those_A": 2.87, "Voronoi_volume_A3": 10.0}, "over_the_lowest_form_eV": {"r²SCAN": 0.62}}, {"form": "F", "N": {"height_A": 2.55, "neighbours_A": {"Al": [1.92, 1.98, 2.02, 2.03, 2.07]}, "next_atom_beyond_those_A": 2.88, "Voronoi_volume_A3": 9.8}, "over_the_lowest_form_eV": {"r²SCAN": 0.84}}, {"form": "G", "N": {"height_A": 2.16, "neighbours_A": {"Al": [1.88, 1.9, 1.96, 1.97]}, "next_atom_beyond_those_A": 2.68, "Voronoi_volume_A3": 10.5}, "host_atoms_well_off_their_sites": 1, "over_the_lowest_form_eV": {"r²SCAN": 0.93}}], "lowest_form_over_the_lowest_state_of_N_here_eV": {"r²SCAN": 0.0, "PBEsol": 0.0, "RPBE": 0.0}, "main_hops": [{"hop": 1, "between_forms": ["D", "A"], "atoms_that_move_A": [["N", 1.92]], "N_at_the_top": {"height_A": 0.74, "neighbours_A": {"Al": [1.88, 1.88, 1.94, 2.12, 2.42]}, "next_atom_beyond_those_A": 3.26, "Voronoi_volume_A3": 11.0}, "top_over_its_two_ends_eV": {"r²SCAN": [0.1, 0.6]}, "top_over_the_lowest_form_eV": {"r²SCAN": 0.6}}, {"hop": 2, "between_forms": ["A", "E"], "atoms_that_move_A": [["N", 1.4]], "N_at_the_top": {"height_A": 1.34, "neighbours_A": {"Al": [1.86, 1.86, 1.94, 2.09]}, "next_atom_beyond_those_A": 2.57, "Voronoi_volume_A3": 10.6}, "top_over_its_two_ends_eV": {"r²SCAN": [0.7, 0.08]}, "top_over_the_lowest_form_eV": {"r²SCAN": 0.7}}, {"hop": 3, "between_forms": ["A", "B"], "atoms_that_move_A": [["N", 2.16]], "N_at_the_top": {"height_A": 1.77, "neighbours_A": {"Al": [1.85, 1.85, 1.87]}, "next_atom_beyond_those_A": 2.29, "Voronoi_volume_A3": 10.7}, "top_over_its_two_ends_eV": {"r²SCAN": [0.94, 0.8]}, "top_over_the_lowest_form_eV": {"r²SCAN": 0.94}}, {"hop": 4, "between_forms": ["F", "C"], "atoms_that_move_A": [["N", 1.47]], "N_at_the_top": {"height_A": 2.67, "neighbours_A": {"Al": [1.86, 1.89, 1.95, 2.02]}, "next_atom_beyond_those_A": 2.6, "Voronoi_volume_A3": 10.3}, "top_over_its_two_ends_eV": {"r²SCAN": [0.11, 0.66]}, "top_over_the_lowest_form_eV": {"r²SCAN": 0.95}}, {"hop": 5, "between_forms": ["G", "A"], "atoms_that_move_A": [["N", 1.35], ["Al", 1.01]], "N_at_the_top": {"height_A": 1.93, "neighbours_A": {"Al": [1.89, 1.9, 1.96, 1.98]}, "next_atom_beyond_those_A": 2.94, "Voronoi_volume_A3": 11.0}, "top": "A saddle that converged only to 0.11 eV/Å.", "top_over_its_two_ends_eV": {"r²SCAN": [0.09, 1.02]}, "top_over_the_lowest_form_eV": {"r²SCAN": 1.02}}, {"hop": 6, "between_forms": ["C", "B"], "atoms_that_move_A": [["N", 2.0]], "N_at_the_top": {"height_A": 2.4, "neighbours_A": {"Al": [1.84, 1.87, 1.9, 2.08]}, "next_atom_beyond_those_A": 2.59, "Voronoi_volume_A3": 10.1}, "top_over_its_two_ends_eV": {"r²SCAN": [0.73, 0.89]}, "top_over_the_lowest_form_eV": {"r²SCAN": 1.03}}], "lowest_route_along_[001]": {"hops_in_a_repeat": 4, "repeat_A": {"[001]": 3.99, "[1-20]": 0.0}, "highest_hop": 2, "migration_barrier_eV": {"r²SCAN": 0.7, "PBEsol": 0.57, "RPBE": 0.59}}, "lowest_route_along_[1-20]": {"hops_in_a_repeat": 5, "repeat_A": {"[001]": 2.0, "[1-20]": 4.47}, "highest_hop": 6, "migration_barrier_eV": {"r²SCAN": 1.03, "PBEsol": 0.8, "RPBE": 0.81}}}], "result": {"in the perfect crystal": {"carried_in_r²SCAN_by": "N as an interstitial", "activation_energy_eV": {"r²SCAN": 1.06, "PBEsol": 0.9, "RPBE": 0.91}}, "along [001]": {"carried_in_r²SCAN_by": "N as an interstitial", "activation_energy_eV": {"r²SCAN": 0.7, "PBEsol": 0.57, "RPBE": 0.59}}, "along [1-20]": {"carried_in_r²SCAN_by": "N as an interstitial", "activation_energy_eV": {"r²SCAN": 1.03, "PBEsol": 0.8, "RPBE": 0.81}}, "segregation_energy_eV_negative_if_bound": {"r²SCAN": -0.39, "PBEsol": -0.23, "RPBE": -0.23}, "easiest_top_over_the_lowest_state_in_the_perfect_crystal_eV": {"r²SCAN": 0.31, "PBEsol": 0.34, "RPBE": 0.35}, "easiest_direction_less_the_perfect_crystal_eV": {"r²SCAN": -0.36, "PBEsol": -0.33, "RPBE": -0.33}, "agreement": "The methods agree on the sign. In r²SCAN, PBEsol and RPBE the activation energy is lower along the boundary. They span 0.03 eV, or 8% of the largest.", "with_the_segregation_energy_counted": {"about": "That difference plus the segregation energy is the change in the activation energy of the flux of N, while it's dilute and in equilibrium with the perfect crystal. A strongly bound one soon fills its sites, and then gains less.", "easiest_direction_less_the_perfect_crystal_eV": {"r²SCAN": -0.75, "PBEsol": -0.56, "RPBE": -0.56}, "agreement": "The methods agree on the sign. In r²SCAN, PBEsol and RPBE that flux has a lower activation energy along the boundary. They span 0.19 eV, or 25% of the largest."}, "log10_rates": {"about": "The common logarithm of (kT/h) exp(−E/kT), per second, with that activation energy as E. The prefactor is assumed, and entropies and correlation are left out, so it may be off by a few powers of ten.", "at_100_C": {"easiest direction": {"r²SCAN": 3.4, "PBEsol": 5.2, "RPBE": 4.9, "spread": 1.8}, "perfect crystal": {"r²SCAN": -1.4, "PBEsol": 0.7, "RPBE": 0.6, "spread": 2.1}}, "at_400_C": {"easiest direction": {"r²SCAN": 7.9, "PBEsol": 8.9, "RPBE": 8.7, "spread": 1.0}, "perfect crystal": {"r²SCAN": 5.2, "PBEsol": 6.4, "RPBE": 6.3, "spread": 1.2}}}}, "structures": {"of": "N as an interstitial, at the boundary, relaxed in r²SCAN", "cell_A": [[9.9866, 4.4662, 0.0], [0.0, 8.9323, 0.0], [0.0, 0.0, 29.5646]], "boundary_at_z_A": 14.78, "symbols": "Al Al Al Al Al Al Al Al Al Al Al Al Al Al Al Al Al Al Al Al Al Al Al Al Al Al Al Al Al Al Al Al Al Al Al Al Al Al Al Al Al Al Al Al Al Al Al Al Al Al Al Al Al Al Al Al Al Al Al Al Al Al Al Al Al Al Al Al Al Al Al Al Al Al Al Al Al Al Al Al Al Al Al Al Al Al Al Al Al Al Al Al Al Al Al Al Al Al Al Al Al Al Al Al Al Al Al Al Al Al Al Al Al Al Al Al Al Al Al Al Al Al Al Al Al Al Al Al Al Al Al Al Al Al Al Al Al Al Al Al Al Al Al Al Al Al Al Al Al Al Al Al Al Al Al Al Al Al Al Al N", "lowest_form_A": [[2.0, 0.94, 0.0], [2.0, 3.58, 1.27], [0.0, 1.78, 1.97], [0.0, 1.78, 27.6], [2.0, 3.58, 28.3], [4.0, 5.4, 0.0], [4.0, 8.05, 1.27], [2.0, 6.25, 1.97], [2.0, 6.25, 27.6], [4.0, 8.05, 28.3], [7.99, 5.4, 0.0], [7.99, 8.05, 1.27], [5.99, 6.25, 1.97], [5.99, 6.25, 27.6], [7.99, 8.05, 28.3], [5.99, 9.87, 0.0], [5.99, 12.52, 1.27], [4.0, 10.72, 1.97], [4.0, 10.72, 27.6], [5.99, 12.52, 28.3], [9.99, 9.87, 0.0], [9.99, 12.52, 1.27], [7.99, 10.72, 1.97], [7.99, 10.72, 27.6], [9.99, 12.52, 28.3], [2.0, 0.02, 2.9], [1.99, 2.66, 3.84], [-0.01, 0.89, 4.69], [-0.01, 3.57, 5.59], [1.98, 1.76, 6.49], [-0.01, -0.03, 7.38], [-0.02, 2.65, 8.27], [1.98, 0.85, 9.16], [1.97, 3.53, 10.07], [-0.02, 1.74, 10.91], [-0.06, 4.4, 11.9], [2.06, 2.59, 12.74], [-0.09, 0.76, 13.49], [-0.17, 3.45, 14.88], [0.04, 0.91, 16.04], [2.04, 2.71, 16.78], [0.04, 4.47, 17.67], [0.02, 1.81, 18.64], [2.02, 3.58, 19.5], [2.02, 0.9, 20.4], [0.02, 2.69, 21.29], [0.01, 0.01, 22.19], [2.01, 1.79, 23.08], [0.01, 3.58, 23.98], [0.01, 0.9, 24.87], [2.01, 2.67, 25.73], [2.0, 0.02, 26.67], [3.99, 4.49, 2.9], [3.98, 7.13, 3.84], [1.98, 5.36, 4.69], [1.99, 8.03, 5.59], [3.98, 6.24, 6.49], [1.98, 4.44, 7.38], [1.98, 7.12, 8.28], [3.97, 5.32, 9.17], [3.97, 7.99, 10.06], [1.98, 6.22, 10.95], [1.98, 8.89, 11.89], [4.01, 7.15, 12.8], [2.1, 5.36, 13.58], [2.01, 7.96, 14.78], [2.12, 5.41, 16.14], [4.06, 7.18, 16.82], [2.02, 8.92, 17.7], [2.02, 6.28, 18.67], [4.02, 8.04, 19.52], [4.01, 5.36, 20.41], [2.02, 7.16, 21.3], [2.01, 4.47, 22.19], [4.01, 6.26, 23.09], [2.0, 8.05, 23.98], [2.0, 5.37, 24.87], [4.0, 7.13, 25.73], [4.0, 4.49, 26.66], [7.99, 4.48, 2.9], [7.99, 7.13, 3.84], [5.98, 5.36, 4.69], [5.98, 8.04, 5.59], [7.98, 6.23, 6.48], [5.98, 4.45, 7.38], [5.97, 7.12, 8.28], [7.97, 5.33, 9.16], [7.98, 8.0, 10.07], [5.97, 6.23, 10.92], [5.95, 8.89, 11.83], [7.9, 7.09, 12.8], [5.98, 5.31, 13.52], [5.97, 7.98, 14.81], [6.0, 5.35, 16.07], [7.97, 7.14, 16.82], [6.02, 8.94, 17.72], [6.02, 6.27, 18.66], [8.02, 8.05, 19.51], [8.02, 5.36, 20.4], [6.01, 7.15, 21.3], [6.01, 4.47, 22.19], [8.0, 6.26, 23.08], [6.0, 8.05, 23.98], [6.0, 5.37, 24.87], [8.0, 7.14, 25.73], [7.99, 4.49, 26.66], [5.99, 8.95, 2.9], [5.99, 11.59, 3.84], [3.98, 9.82, 4.69], [3.98, 12.5, 5.58], [5.98, 10.7, 6.48], [3.98, 8.91, 7.38], [3.98, 11.58, 8.27], [5.98, 9.79, 9.15], [5.98, 12.47, 10.04], [4.0, 10.69, 10.91], [4.01, 13.35, 11.85], [5.98, 11.59, 12.79], [4.0, 9.81, 13.53], [4.08, 12.46, 14.82], [4.01, 9.83, 16.07], [6.02, 11.62, 16.79], [4.05, 13.39, 17.76], [4.02, 10.74, 18.66], [6.03, 12.5, 19.51], [6.02, 9.83, 20.4], [4.01, 11.62, 21.3], [4.01, 8.94, 22.19], [6.01, 10.72, 23.08], [4.0, 12.52, 23.98], [4.0, 9.83, 24.87], [6.0, 11.6, 25.73], [5.99, 8.95, 26.66], [9.98, 8.95, 2.9], [9.98, 11.6, 3.84], [7.98, 9.82, 4.7], [7.98, 12.5, 5.59], [9.97, 10.69, 6.49], [7.97, 8.91, 7.38], [7.97, 11.59, 8.27], [9.97, 9.78, 9.17], [9.97, 12.47, 10.06], [7.97, 10.69, 10.92], [7.95, 13.32, 11.83], [9.96, 11.57, 12.79], [7.87, 9.8, 13.5], [7.98, 12.44, 14.81], [8.01, 9.81, 16.05], [10.02, 11.62, 16.75], [8.02, 13.38, 17.7], [8.02, 10.74, 18.64], [10.01, 12.52, 19.5], [10.02, 9.83, 20.39], [8.02, 11.62, 21.29], [8.01, 8.94, 22.19], [10.0, 10.72, 23.08], [8.0, 12.52, 23.98], [8.0, 9.83, 24.87], [9.99, 11.6, 25.73], [9.99, 8.95, 26.67], [0.93, 3.9, 13.45]], "top_of_the_easiest_route_A": [[2.0, 0.94, 0.0], [2.0, 3.58, 1.27], [0.0, 1.78, 1.97], [0.0, 1.78, 27.6], [2.0, 3.58, 28.3], [4.0, 5.4, 0.0], [4.0, 8.05, 1.27], [2.0, 6.25, 1.97], [2.0, 6.25, 27.6], [4.0, 8.05, 28.3], [7.99, 5.4, 0.0], [7.99, 8.05, 1.27], [5.99, 6.25, 1.97], [5.99, 6.25, 27.6], [7.99, 8.05, 28.3], [5.99, 9.87, 0.0], [5.99, 12.52, 1.27], [4.0, 10.72, 1.97], [4.0, 10.72, 27.6], [5.99, 12.52, 28.3], [9.99, 9.87, 0.0], [9.99, 12.52, 1.27], [7.99, 10.72, 1.97], [7.99, 10.72, 27.6], [9.99, 12.52, 28.3], [2.0, 0.02, 2.9], [1.99, 2.66, 3.84], [-0.0, 0.88, 4.69], [-0.01, 3.56, 5.58], [2.0, 1.76, 6.48], [-0.0, -0.04, 7.38], [-0.01, 2.64, 8.23], [2.01, 0.82, 9.15], [1.97, 3.51, 10.05], [0.0, 1.7, 10.8], [-0.02, 4.3, 11.98], [2.3, 2.66, 12.72], [0.04, 1.24, 13.48], [0.03, 3.68, 15.13], [0.01, 0.91, 16.04], [2.04, 2.7, 16.85], [0.02, 4.51, 17.78], [0.02, 1.82, 18.65], [2.02, 3.59, 19.52], [2.01, 0.9, 20.4], [0.02, 2.7, 21.3], [0.01, 0.01, 22.19], [2.01, 1.8, 23.09], [0.0, 3.59, 23.98], [0.0, 0.91, 24.87], [2.0, 2.67, 25.73], [2.0, 0.02, 26.67], [3.99, 4.48, 2.89], [3.99, 7.13, 3.84], [1.99, 5.35, 4.69], [1.99, 8.02, 5.59], [3.99, 6.23, 6.48], [1.99, 4.44, 7.38], [1.99, 7.1, 8.28], [3.97, 5.31, 9.16], [3.96, 7.98, 10.06], [1.96, 6.19, 10.98], [1.95, 8.9, 11.92], [4.01, 7.16, 12.79], [2.12, 5.36, 13.57], [2.01, 8.06, 14.79], [2.04, 5.39, 16.11], [4.02, 7.17, 16.79], [2.01, 8.93, 17.71], [2.01, 6.29, 18.66], [4.01, 8.05, 19.51], [4.0, 5.37, 20.4], [2.01, 7.17, 21.3], [2.01, 4.48, 22.2], [4.0, 6.26, 23.09], [2.0, 8.06, 23.98], [2.0, 5.37, 24.87], [4.0, 7.14, 25.73], [3.99, 4.49, 26.67], [7.99, 4.48, 2.9], [7.99, 7.13, 3.84], [5.98, 5.35, 4.69], [5.99, 8.03, 5.58], [7.98, 6.22, 6.48], [5.98, 4.43, 7.38], [5.99, 7.12, 8.28], [7.98, 5.3, 9.16], [8.01, 8.0, 10.07], [5.98, 6.22, 10.89], [5.95, 8.91, 11.79], [7.78, 7.12, 12.73], [5.96, 5.28, 13.52], [5.98, 7.98, 14.82], [6.01, 5.37, 16.07], [8.0, 7.17, 16.8], [6.02, 8.94, 17.71], [6.0, 6.28, 18.65], [8.0, 8.05, 19.52], [8.01, 5.37, 20.4], [6.0, 7.16, 21.3], [6.0, 4.48, 22.19], [8.0, 6.26, 23.09], [6.0, 8.05, 23.98], [6.0, 5.37, 24.88], [8.0, 7.14, 25.73], [7.99, 4.49, 26.67], [5.99, 8.95, 2.9], [5.99, 11.59, 3.84], [3.99, 9.82, 4.69], [3.99, 12.5, 5.58], [5.99, 10.69, 6.48], [4.0, 8.9, 7.37], [3.99, 11.58, 8.26], [6.01, 9.78, 9.14], [6.02, 12.46, 10.06], [4.04, 10.68, 10.87], [4.03, 13.39, 11.81], [6.0, 11.59, 12.77], [4.06, 9.77, 13.53], [4.09, 12.44, 14.82], [4.0, 9.84, 16.08], [6.01, 11.63, 16.8], [4.02, 13.4, 17.73], [4.02, 10.74, 18.67], [6.01, 12.52, 19.52], [6.01, 9.83, 20.4], [4.01, 11.63, 21.3], [4.0, 8.95, 22.19], [6.0, 10.73, 23.09], [4.0, 12.52, 23.98], [4.0, 9.84, 24.88], [6.0, 11.6, 25.73], [5.99, 8.95, 26.67], [9.98, 8.95, 2.9], [9.98, 11.59, 3.84], [7.98, 9.82, 4.69], [7.98, 12.49, 5.59], [9.98, 10.68, 6.49], [7.99, 8.9, 7.37], [7.99, 11.58, 8.27], [9.98, 9.77, 9.19], [9.99, 12.42, 10.09], [8.01, 10.68, 10.94], [8.05, 13.36, 11.94], [9.99, 11.56, 12.92], [7.89, 9.77, 13.51], [7.99, 12.45, 14.78], [8.01, 9.84, 16.07], [10.0, 11.65, 16.74], [8.01, 13.4, 17.7], [8.01, 10.76, 18.65], [10.0, 12.52, 19.5], [10.0, 9.85, 20.42], [8.0, 11.63, 21.3], [8.0, 8.94, 22.2], [9.99, 10.73, 23.09], [7.99, 12.52, 23.98], [7.99, 9.84, 24.88], [9.99, 11.61, 25.73], [9.99, 8.96, 26.67], [0.69, 3.23, 13.44]]}, "run_times": ["search for forms and paths on the learned potential PET-MAD, 37 runs (108 to 161 atoms): 1 to 3,879 s each on 8 vCPUs (AMD EPYC, AMD EPYC 9755, Intel Xeon).", "search for forms and paths on the learned potential PET-MAD, 2 runs (160 to 161 atoms): 29 to 9,516 s each on 16 vCPUs (AMD EPYC, AMD EPYC 9755).", "force constants on the learned potential PET-MAD, from which DFT's optimiser starts, 21 runs (160 to 161 atoms): 59 to 543 s each on 8 vCPUs (AMD EPYC, AMD EPYC 9755).", "r²SCAN relaxations of forms, paths and saddles in the DFT code, 29 runs (160 to 161 atoms): 9 to 147 s each on one H100.", "r²SCAN single point, with a search for lower electronic states, in the DFT code, 18 runs (108 to 161 atoms): 15 to 26 s each on one H100.", "PBEsol stresses of the perfect crystal, for its lattice, in the DFT code (1 atoms): 4 s on 16 vCPUs (AMD EPYC).", "PBEsol single point, with a search for lower electronic states, in the DFT code, 9 runs (108 to 161 atoms): 13 to 19 s each on one H100.", "RPBE stresses of the perfect crystal, for its lattice, in the DFT code (1 atoms): 4 s on 16 vCPUs (AMD EPYC).", "RPBE single point, with a search for lower electronic states, in the DFT code, 9 runs (108 to 161 atoms): 13 to 20 s each on one H100.", "r²SCAN single point, with a search for lower electronic states, in the DFT code (160 atoms): 22 s on one H200.", "r²SCAN relaxations of forms, paths and saddles in the DFT code, 15 runs (108 to 109 atoms): 35 to 2,022 s each on 8 vCPUs (AMD EPYC 9755).", "r²SCAN single point, with a search for lower electronic states, in the DFT code (108 atoms): 138 s on 8 vCPUs (AMD EPYC).", "PBEsol single point, with a search for lower electronic states, in the DFT code (108 atoms): 62 s on 8 vCPUs (AMD EPYC).", "RPBE single point, with a search for lower electronic states, in the DFT code (108 atoms): 65 s on 8 vCPUs (AMD EPYC)."]}